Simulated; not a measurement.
{"formula": "Ni9InGa2", "space_group": "P4/mmm", "property": "optical response and colour of a metal", "method": {"name": "r²SCAN", "program": "dft", "known_error": "In our tests on 21 metals, its reflectance near 633 nm missed the measured one by 4 percentage points in the median, but by 19 to 28 in copper, TiN and AuAl₂, and in an earlier test by 38 in VN."}, "notes": ["The spectrum is that of independent particles, without local fields or spin–orbit coupling. The free electrons' damping isn't calculated, but taken as 0.1 eV. The transitions between bands are smeared by 0.1 eV, and their lifetimes, which would smooth peaks and dips, are left out.", "A reflectance is a flat surface's at normal incidence, and the colour is that of its mirror reflection in daylight. They and ε are means over polarisations. The film is free-standing and has that mean ε, and the sunlight is AM1.5G. The sphere is far smaller than the wavelength, and a value for a range is a mean over photon energy.", "These are the figures of the magnetic order that is given, and can change much with that order. The plasma energy and colour can be far off if the moments are false.", "The lowest plasmon is taken as the first energy at which ε₁ rises through zero with an ε₂ under 2, or under 5 if that zero is sharp. The strongest peak of energy loss can lie far higher. Over 8 eV ε₁ often grazes zero, so the plasmon can be many eV wide, and another zero could have counted. Its energy hasn't been tested against measurement.", "The remaining notes are on the crystal's structure and ground state.", "r²SCAN can give a metal moments that are too large, or that the real one lacks, and can choose the wrong order."], "structure": {"cell": {"a": 3.603, "c": 10.728}, "sites": [["Ni", "1a", 0, 0, 0], ["Ni", "2e", 0, 0.5, 0.5], ["Ni", "2g", 0, 0, 0.3388], ["Ni", "4i", 0, 0.5, 0.1792], ["In", "1c", 0.5, 0.5, 0], ["Ga", "2h", 0.5, 0.5, 0.3386]], "relaxed_in": "r²SCAN", "starting_structure": "a calculated one from the Alexandria database"}, "values": {"unscreened_plasma_energy_of_free_electrons_eV": 3.9, "least_unscreened_plasma_energy_over_polarisations_eV": 3.56, "polarisation_of_plasmon_and_onset": "across c", "lowest_plasmon_eV": 16.51, "interband_onset_eV": null, "reflectance_percent": {"450 nm": 57, "550 nm": 69, "633 nm": 68, "650 nm": 68}, "permittivity_at_633_nm": {"ε1": -13, "ε2": 24}, "interband_ε2": {"0.5 eV": 41, "0.75 eV": 67, "1 eV": 65, "1.25 eV": 53, "1.5 eV": 42, "2 eV": 23, "3 eV": 9.1, "5 eV": 7.3}, "plasmonic_quality_−ε1/ε2_at_633_nm": 0.55, "colour_CIELAB": {"L*": 86, "a*": -4, "b*": 9, "C*": 10}, "sunlight_absorbed_by_an_opaque_piece_percent": 33, "daylight_through_a_10_nm_film_percent": 22, "width_of_hyperbolic_range_eV": 0.0, "absorption_of_a_small_sphere_in_water_um2_per_um3": {"400 to 700 nm": 19, "700 to 1350 nm": 3.1}, "mean_interband_ε2_from_800_to_2500_nm": 56}, "ground_state": {"method": "r²SCAN", "program": "dft", "energy_above_hull_meV_per_atom": 28, "magnetic_order": "ferromagnetic"}, "notes_on_the_results": {"notes": ["The free electrons' plasma energy is 3.90 eV (4.1 across c and 3.6 along c). The plasmon is given for light polarised across c, where the crystal conducts best. That polarisation's ε₁ first rises through zero at 0.52 eV, but with an ε₂ of 50 that is too damped to count as a plasmon. The lowest zero that is sharp, or has little loss, is the plasmon at 16.51 eV.", "Up to 8 eV, the mean ε₂ of the transitions between bands has local peaks of 73 at 0.9 eV and 9.1 at 4.2 eV. For light polarised across c, the ε₂ of the transitions between bands is already over 1 at 0.3 eV, the lowest energy that is looked at, so no onset is given. A clear window, in which it stays under 1 just above the plasmon, is looked for only where the plasmon lies under 5 eV.", "Between 0.5 and 5 eV, a small sphere of it in water absorbs with its most prominent peak at 3.52 eV, where its cross-section for each volume is 47 μm² per μm³ and ε is −1.2 + 7.3i. By 5 eV that cross-section has risen further, to 60. The sphere's plasmon needs ε₁ near −3.5 and a small ε₂.", "From 4.97 eV to 5.07 eV, ε₁ is negative for one polarisation and positive for another, and that is the widest of several such stretches. But to count as hyperbolic it has to be larger in size than ε₂ in both, and no such range is 0.05 eV wide. Within that stretch it comes nearest at 5.01 eV, where ε is −0.17 + 7.3i across c and 0.17 + 7.3i along c."]}, "run_times": {"this_property": ["r²SCAN single point with independent-particle optics (12 atoms, 588 k-points, 147-point k-mesh for the optics, 197 bands, k·p interpolation between the k-points, spin-polarised): 74 s on 16 vCPUs (Intel Xeon)."]}}